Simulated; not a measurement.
{"film": "Ni2Al3", "face": "Ni₂Al₃(10-11)", "precursor": "Ni(CH2CHCH2)Cp", "co_reactants": ["Al(CH3)3"], "abbreviations": {"CpH": "cyclopentadiene, C5H6", "Cp": "cyclopentadienyl, C5H5"}, "about": "A calculated cycle of thermal atomic layer deposition (ALD), in growth on one face of the film itself, so it says nothing of nucleation on another material. Its values are calculated, and use a measurement only where they say so. The precursor and the process may never have been tried, and volatility wasn't calculated. * marks an adsorbed species, (g) a gas and (s) a solid. Formulas show which atoms are joined, and no multiple bonds.", "caveat": "In rev-vdW-DF2's tests of this slab with Cl, CO and an adatom, a finer k-mesh than the energies' moved an energy of adsorption by up to 0.01 eV (0.9%), a wider cell (where the site was the same) by 0.01 eV (0.9%), and more held layers by 0.04 eV (2.9%), where the percentages are of those energies' mean size.", "series": ["Thermal ALD on Ni₂Al₃(10-11) with Al(CH3)3, in which the metal's precursor changes", "Thermal ALD on Ni₂Al₃(10-11) from Ni(CH2CHCH2)Cp, in which the co-reactant changes", "Thermal ALD from Ni(CH2CHCH2)Cp and Al(CH3)3, in which the film or its face changes"], "conditions": "Ni(CH2CHCH2)Cp at 10 Pa for 2 s, then Al(CH3)3 at 100 Pa for 10 s, each followed by 5 s in vacuum. Single Al(CH3)3 units are in equilibrium with larger molecules, which are taken to land as such units with no barrier.", "method": {"slab": "The slab was cut from the crystal at rev-vdW-DF2's lattice (a = 4.023, c = 4.895 Å), and is 8.5 Å thick, with its lowest 56% of atoms held and Al outermost. In rev-vdW-DF2 it had the lowest surface energy of 27 endings of 9 low-index faces that aren't polar, each in its smallest cell, at chemical potentials midway between those of the film's equilibria with its two neighbouring solids.", "dft": "Plane-wave PAW DFT in our DFT code. Each adsorbed fragment and each step was calculated alone on a slab about 11 to 14 Å wide. Learned potentials proposed poses and paths, and rev-vdW-DF2 gave the structures and the adsorbates' harmonic vibrations. r²SCAN+rVV10, optB88-vdW and RPBE are single points on those. optB88-vdW is close kin to rev-vdW-DF2, so their agreement shows little. RPBE has no dispersion, and can leave a molecule unbound on those structures, which acts as a false barrier to its landing, so its kinetics means little for bulky precursors.", "network": "The steps were listed by rule: the loss of each ligand, the scissions of small fragments, chosen transfers of H and of ligands, and the ways to volatile products. A step outside that list may be faster. A metal complex or silane that any of our cycles doses is taken only in the pose in which it lands, even where a step makes it on the face. Some have a form that is lower by 0.2 to about 2 eV, so such a step can be far too slow. A larger ligand breaks down only by the one or two routes that a rough search with the learned potential PET-MAD found easiest, and takes H in one order. That choice matters: for one Ru precursor, adding other cycles' carbon fragments cut the growth 7 to 600 times, and the precursor's own deposition thousands of times. The co-reactant by itself runs on all this cycle's steps, which depend on the precursor's ligands, so its own deposit, and whether growth counts as self-limited, can differ greatly between cycles on one face.", "rates": "Harmonic transition-state theory, on the adsorbates' own modes less a saddle's lowest, with those under 50 cm⁻¹ raised to that, and ideal gases with their full entropy. There's no tunnelling, and equivalent paths count once. Diffusion and a molecule's landing in its adsorbed state are assumed to have no barrier. An atom joins or leaves a solid, with no barrier, as a bare adatom. On a flat face a lone one usually lies well above the solid, so the last ligand may leave more easily at a real step or island. A metal atom can also do so with one of the face's O, as at a kink, and in a further run with one halogen. Either can give etching, which may or may not be real. Where DFT's layers of a compound film's own elements, or of Al or Zn, gather into islands, atoms also pass straight between those and the solids, which can speed etching as well as growth, though a step's values are a lone adatom's. Other atoms first have to leave theirs.", "simulation": "Our own mean-field rate equations, with 15 sites a nm² and nothing fitted to measurements, ran from the clean face for up to 100 cycles. Residues can go on building up for thousands, so even a growth that isn't marked as still changing may later fall, or stop. By-products never return, one with a metal, Si or B but no C or H leaves no faster than its vapour pressure in that functional allows (where it isn't also a reactant, and the calculated solids and 100 Pa of O2 can make it up; RPBE's is often many powers of ten above the others', and can give false etching), and the face keeps its structure. In a cycle, residues stay on top and block the face, and a solid that their chemical potentials favour is only noted. The precursor was also run by itself, on the steps that all its cycles on this face share, and once more with its metal's carbides, nitrides, oxides and phosphides free to grow and one atomic layer of the film within reach. Any carbon of its own can also become graphite, with no barrier, in a third such run, and in no other. In those three its own O, and its N except on a nitride, are crowded as its other fragments are. No other solid has a surface of its own, so the model can miss the growth of an oxide that ends a real window. The cycles ended sooner only where they repeated exactly, or were very slow to integrate. Any others are marked as still changing if their deposit varied by over 5% plus 0.005 atoms a nm² in the last 30, unless they swing. A swing's mean can depend on the time steps. The metal and each calculated compound of the film's two elements can grow, with no barrier to nucleation or to mixing, though a bare metal atom reaches a compound only through its pure solid, and one atomic layer of the earlier film can react in each cycle, or in the whole of a reactant's run by itself. Many windows rest on that depth. Bare foreign adatoms that are under 1e-20 a site name no solid, unless the face also holds islands of them, or bare carbon chains.", "crowding": "A fragment's binding weakens as in DFT's layers of it, or of one with the same two or more atoms other than H, and steeply beyond the densest, which a small cell can make too sharp for a large ligand. Any other, and NH3, is raised by the layer's spreading pressure times its van der Waals footprint, and if it's volatile by at most its binding. Any attraction in DFT's layers is left out, unless single atoms gather into islands. A gas with a calculated vapour pressure counts as volatile above 1e-4 Pa, a sharp switch that can itself start or stop the growth. Only this cycle's own layers lend their curves, so another cycle on this face may crowd the same fragment differently. A molecule that may lie on top of the layer takes almost no room, so one that evaporates slowly can pile up past a layer. A metal complex's saddle is raised as its reactants are, and any other by the mean of its two sides. There are no hydrogen bonds between unlike species, so NH3 and H2O are hindered too much. In 5678 of our rev-vdW-DF2 calculations of a fragment or a saddle in a layer of another, made after this rule was chosen, the mean rise was 0.52 eV, and 0.80 eV by this rule, whose mean error was 0.50 eV (77% of the rises' mean size). 40% of those layers were of O, CO, Cl or F, and 75% on pure metals. A full layer can jam, since a step's products need their whole size in it, which can give a false lack of growth. Growth can be very sensitive to those sizes: making one residue 7% smaller cut one cycle's a hundredfold, and giving fragments that differ only in H their own sizes, in place of one, moved some onsets by over 200 K, in several functionals alike. The model also assumes that H crowds only H, that bare metal atoms crowd only each other, that a co-reactant's own O, N, halogen, Si, B, Al or Zn species crowd only each other (but for O beside a halide or oxide precursor), and that all the rest crowd each other. In DFT's layers those groups do crowd each other. The assumption stands in for a real layer's defects and for reactions on top of it, so the groups' amounts can add up to more than a real face holds. One further run has a single group. Where a layer was calculated in two cells, and its lone fragment binds more strongly in the wider one than in the narrower, that gain is left out, as is any smaller repulsion."}, "checks_against_measurements": ["This model missed our pass mark against published processes (70% of each outcome right, and temperatures within 50 K, better than guessing their median and 75% in order). So did an earlier version, whose cases guided its changes. It ran at its own doses, on flat faces, and is fitted to no case, but wasn't built blind to any. Growth counted, self-limited or not, at any temperature that the paper tried, unless one foreign solid stayed favoured. The figures are rev-vdW-DF2's. Its new cases are too few for a pass. Of 6 processes that grew the metal, it grew it in 3, but all of those are just old cases with one more dose. In 6 that grew an oxide or a nitride, it grew no metal, but nothing else either. For 7 precursors, its temperatures of decomposition were a mean 219 K from the published ones (42% of the absolute temperature; +162 K with its sign), or 120 K (23%; +40 K) if their carbon can become graphite, against 85 K for guessing their median. Many of the published ones are only upper bounds, and one is disputed. On the old cases, which are no test of the changes, it grew the metal in 19 of the 24 that did (RPBE in 4, and rev-vdW-DF2 in 2 if every adsorbate crowds every other), and wrongly in 3 of the 11 that didn't. It was off by 78 K (16%; +58 K) in 18 lowest reported temperatures of growth, against 47 K for guessing, and by 267 K (50%; +255 K) in 8 of decomposition, or 126 K (24%; +37 K) with graphite, against 86 K. Temperatures outside 50 to 650 °C count as those ends, and without graphite 9 of the 15 precursors didn't decompose below 650 °C. Most of the processes that grew the metal burn the ligands of Ru, Rh or Ir, and none confirms the model's growth from a chloride, or of a silicide or an aluminide.", "The model also missed our pass mark on published processes for Co, Cu, Ni, Pt, W and four nitrides, with no silicide or aluminide among them. They were listed beforehand, but the model was then changed after runs on closely related cycles, and a few weren't calculated. In rev-vdW-DF2 it grew the metal in 13 of 15 that did (7 if every adsorbate crowds every other, and 4 in RPBE), though two of those were only a Cu precursor's own decomposition. The count stayed at 13 until more of nitrogen's steps were added, which made it 14, but that came after these results had been seen, so the gain is no test. It grew the metal in just 2 of 12 more that had been set aside as poorer tests. It grew a conducting nitride in 2 of 10 that did, and only from 450 °C. Of 28 that gave an oxide, another nitride or nothing, it wrongly grew the conductor in 11 (4 with that crowding), and nothing in 14. With O₂ or O₃ as the only co-reactant, all 12 processes of Co, Cu, Ni and W really gave oxides, but it gave the metal in 7. It was off by a mean 122 K (23% of the absolute temperature; +89 K with its sign) in 11 lowest reported temperatures of growth, most of all on the nitrides, against 79 K for guessing their median. In 11 temperatures of decomposition, many only bounds and none on Cu or Ni, it was off by 264 K (51%; +264 K), or 135 K (26%; +84 K) with graphite, against 66 K. Those figures count as 650 °C the 2 that didn't grow below that, and the 7 that didn't decompose (1 with graphite).", "Against the tabulated enthalpies of 26 whole reactions of 12 precursors (halides, carbonyls and RuO₄), for each molecule of precursor, the mean absolute error was 1.57 eV (47% of the mean size) in rev-vdW-DF2, 1.59 (47%) in r²SCAN+rVV10, 1.94 (57%) in optB88-vdW and 1.76 (52%) in RPBE. Every one was too far uphill in every method, so the methods' spread doesn't show this error. VASP repeated three of them in all but RPBE, and was a further 0.05 to 0.36 eV uphill (2% to 13% of the error). In rev-vdW-DF2, 93 differences between them of over 0.3 eV (5.1 on average) were 15% off, and 95% had the right sign. So rev-vdW-DF2 missed our pass mark (0.5 eV and 15%). For 3 that burn two precursors' ligands, the mean absolute error was 5.53 eV (8.9% of the mean size) in rev-vdW-DF2, 4.46 (7.1%) in r²SCAN+rVV10, 5.67 (9.1%) in optB88-vdW and 4.88 (7.8%) in RPBE. So rev-vdW-DF2 missed our pass mark (the same).", "Against 15 barriers of small molecules on Ru, Rh, Ir and NiAl, derived from measurements (three are those of functionals that match molecular beams, one of them RPBE), the mean absolute error was 0.41 eV (46% of the mean size) in rev-vdW-DF2, 0.50 (55%) in r²SCAN+rVV10, 0.35 (39%) in optB88-vdW and 0.16 (18%) in RPBE. On average rev-vdW-DF2 put the 7 from the gas 0.56 eV (77%) too low, the 5 splittings on the surface 0.29 eV (31%) too low and the 3 recombinations 0.28 eV (22%) too high. In rev-vdW-DF2, 29 differences between them of over 0.2 eV (0.87 on average) were 58% off, and 86% had the right sign. So rev-vdW-DF2 missed our pass mark (0.2 eV and 25%, with differences under 50% off and 85% right in sign). RPBE met it. Trends between faces are barely tested. No measured case had a halogen, a precursor or a large ligand, or was on Mo or a silicide.", "Against 9 binding energies of H, O and small molecules on Ru, Rh and Ir, derived from measurements, the mean absolute error was 0.33 eV (29% of the mean size) in rev-vdW-DF2, 0.49 (43%) in r²SCAN+rVV10, 0.33 (29%) in optB88-vdW and 0.29 (25%) in RPBE. In rev-vdW-DF2, all of them were too strong. RPBE's error is mostly that of NH₃ and two alkanes, which it binds too weakly or not at all. In rev-vdW-DF2, 7 differences between them of over 0.2 eV (0.61 on average) were 25% off, and 100% had the right sign. So rev-vdW-DF2 missed our pass mark (0.2 eV and 25%, with differences under 50% off and 85% right in sign). Trends between faces are barely tested. No measured case had a halogen, a precursor or a large ligand, or was on Mo or a compound."], "this_network": {"fragments": 59, "steps": {"with a saddle": 82, "with an estimated top": 3}, "layers": 12}, "how_steps_are_given": "All are for the bare face, and count from reactants that lie apart, so crowding changes them. A rate is the constant times each reactant's coverage, and a landing's is for one site at its dose's pressure. The lists of fastest steps rank only scissions, chosen transfers and desorption, and not additions or most other reverse steps, which may be faster.", "cycle": {"simulation": "rev-vdW-DF2's at 400 °C", "outcome": "the cycles deposit an excess of the co-reactant's metal, with solid C favoured; the co-reactant by itself, from the clean face, goes on depositing its own metal", "route": "A closed route for one unit of film, which doesn't run at any useful rate. It's pieced together from the commonest steps in any of that simulation's cycles, with a preference for taking up a co-reactant and for ordinary by-products. It builds more of a large ligand than it takes up, by running that ligand's breakdown backwards. That is unlikely to be real, as the listed steps can make few other large molecules.", "net": {"reaction": "2 Ni(CH2CHCH2)Cp(g) + 101/14 Al(CH3)3(g) → Ni2Al3(s) + 2 Al(CH3)2Cp(g) + 31/14 AlCp(g) + 11/14 H2(g) + 88/7 CH4(g)", "electronic energy, and free energy at 200, 300 and 400 °C with each gas at 1 bar, in eV": {"rev-vdW-DF2": [-8.26, -11.22, -11.82, -12.39], "r²SCAN+rVV10": [-7.77, -10.72, -11.33, -11.9], "optB88-vdW": [-7.7, -10.66, -11.26, -11.83], "RPBE": [-7.81, -10.77, -11.37, -11.94]}, "by_other_methods": {"about": "Enthalpy at 298 K, partly from measurement. The gases and the solid's free atoms are in each method, in Gaussians, with rev-vdW-DF2's vibrations. The atoms condense by their elements' measured enthalpies of sublimation (CRC Handbook, 2000), and a compound forms from its elements in rev-vdW-DF2. It has no spin–orbit coupling, whose lowering of a heavy atom would put deposition further downhill. No rate or simulation uses it. Against the tabulated enthalpies of 12 reductions of gaseous halides and oxides by H₂, the mean absolute error was 0.46 eV (20% of the mean size) in ωB97M-V, 0.55 (23%) in ωB97M(2) and 0.35 (15%) in CCSD(T). So ωB97M-V missed our pass mark (0.5 eV and 15%). On the 26 reactions by which the slabs' methods were checked, the mean absolute error was 0.72 eV (21% of the mean size) in ωB97M-V, 0.85 (25%) in ωB97M(2) and 0.32 (9.4%) in CCSD(T). On the 3 that burn ligands, the mean absolute error was 1.68 eV (2.7% of the mean size) in ωB97M-V, 1.68 (2.7%) in ωB97M(2) and 0.32 (2.1%) in CCSD(T) (on the 1 that gave a value). No scored case had Rh or Ir. The double hybrid ωB97M(2) can break down on Ni and Co complexes: it gives 4.0 eV for Ni(CO)4 → Ni + 4 CO, over twice CCSD(T)'s 1.9. No scored case had Co.", "enthalpy_at_25_°C_eV": {"CCSD(T)": -6.57, "ωB97M-V": -8.51, "ωB97M(2)": -4.85}}}, "doses": [{"dose": "Ni(CH2CHCH2)Cp", "sum": "31/14 Al(s) + 2 Ni(CH2CHCH2)Cp(g) + 3 Al* + 3/14 cyclo[CCCHCHCH]* + 2 C* → Ni2Al3(s) + 31/14 AlCp(g) + 2 CHCHCHCH* + 11/14 H2(g)", "steps": [{"step": "Ni(CH2CHCH2)Cp(g) → Ni(CH2CHCH2)(Cp)*", "times": "2", "rev-vdW-DF2": [-1.16, 0.0, 3.8, 3.8, 3.7], "r²SCAN+rVV10": [-1.26, 0.0, 3.8, 3.8, 3.7], "optB88-vdW": [-1.27, 0.0, 3.8, 3.8, 3.7], "RPBE": [-0.37, 0.0, 3.1, 2.6, 2.2]}, {"step": "Al(s) → Al*", "times": "31/14", "reaction_energy_eV": {"rev-vdW-DF2": -0.08, "r²SCAN+rVV10": 0.0, "optB88-vdW": -0.17, "RPBE": -0.1}}, {"step": "Ni(CH2CHCH2)(Cp)* → Ni(Cp)* + CH2CHCH2*", "times": "31/14", "rev-vdW-DF2": [-3.51, 0.29, 9.8, 10.3, 10.7], "r²SCAN+rVV10": [-3.61, 0.4, 8.7, 9.4, 9.9], "optB88-vdW": [-3.54, 0.31, 9.6, 10.2, 10.6], "RPBE": [-3.1, 0.65, 6.0, 7.2, 8.0], "bonds_at_the_saddle": "Ni–C 2.21 Å", "log10_prefactor": 12.9}, {"step": "Ni(Cp)* → Ni* + (Cp)*", "times": "31/14", "rev-vdW-DF2": [0.71, 1.43, -2.2, 0.2, 2.0], "r²SCAN+rVV10": [1.11, 1.73, -5.3, -2.4, -0.2], "optB88-vdW": [0.59, 1.36, -1.5, 0.8, 2.5], "RPBE": [0.89, 1.75, -5.6, -2.6, -0.4], "bonds_at_the_saddle": "Ni–C 2.28 Å", "log10_prefactor": 12.8}, {"step": "Al* + (Cp)* → Al(Cp)*", "times": "31/14", "rev-vdW-DF2": [0.81, 2.4, 4.5, 5.9], "r²SCAN+rVV10": [0.78, 2.4, 4.4, 5.8], "optB88-vdW": [0.85, 1.06, 2.3, 4.3, 5.8], "RPBE": [0.25, 0.9, 4.0, 5.7, 7.0], "bonds_at_the_saddle": "Al–C 2.46 Å", "log10_prefactor": 13.7}, {"step": "Al(Cp)* → AlCp(g)", "times": "31/14", "rev-vdW-DF2": [1.69, 1.69, -1.4, 1.5, 3.6], "r²SCAN+rVV10": [1.94, 1.94, -4.0, -0.6, 1.7], "optB88-vdW": [1.69, 1.69, -1.4, 1.6, 3.6], "RPBE": [1.34, 1.34, 2.4, 4.6, 6.2], "log10_prefactor": 16.4}, {"step": "Ni* + CH2CHCH2* → Ni(CH2CHCH2)*", "times": "3/14", "rev-vdW-DF2": [-0.06, 0.79, 5.0, 6.5, 7.6], "r²SCAN+rVV10": [-0.36, 0.75, 5.3, 6.8, 7.9], "optB88-vdW": [0.05, 0.79, 4.9, 6.5, 7.6], "RPBE": [-0.15, 0.72, 5.7, 7.1, 8.1], "bonds_at_the_saddle": "Ni–C 3.35 Å", "log10_prefactor": 13.5}, {"step": "CH2CHCH2* → CH2CHCH* + H*", "times": "2", "rev-vdW-DF2": [0.15, 1.32, 1.0, 3.2, 4.8], "r²SCAN+rVV10": [0.07, 1.4, 0.2, 2.6, 4.2], "optB88-vdW": [0.13, 1.33, 1.0, 3.2, 4.8], "RPBE": [0.14, 1.32, 1.0, 3.2, 4.8], "bonds_at_the_saddle": "C–H 1.60 Å", "log10_prefactor": 14.8}, {"step": "CH2CHCH* → CHCHCH* + H*", "times": "2", "rev-vdW-DF2": [-0.25, 1.1, 3.0, 4.8, 6.1], "r²SCAN+rVV10": [-0.31, 1.26, 1.3, 3.4, 4.9], "optB88-vdW": [-0.31, 1.07, 3.4, 5.1, 6.3], "RPBE": [-0.08, 1.21, 1.9, 3.9, 5.3], "bonds_at_the_saddle": "C–H 1.71 Å", "log10_prefactor": 14.5}, {"step": "cyclo[CCCHCHCH]* + H* → cyclo[CCHCHCHCH]*", "times": "3/14", "rev-vdW-DF2": [0.36, 1.72, -5.0, -1.8, 0.4], "r²SCAN+rVV10": [0.53, 1.83, -6.1, -2.8, -0.4], "optB88-vdW": [0.41, 1.79, -5.8, -2.5, -0.2], "RPBE": [0.24, 1.76, -5.4, -2.2, 0.1], "bonds_at_the_saddle": "C–H 1.65 Å", "log10_prefactor": 13.3}, {"step": "Ni(CH2CHCH2)* + cyclo[CCHCHCHCH]* → Ni(cyclo[CCHCHCHCH])(CH2CHCH2)*", "times": "3/14", "rev-vdW-DF2": [0.26, 0.67, 5.8, 7.0, 7.8], "r²SCAN+rVV10": [0.23, 0.75, 5.0, 6.3, 7.3], "optB88-vdW": [0.3, 6.1, 7.3, 8.1], "RPBE": [0.46, 0.8, 4.4, 5.9, 6.9], "bonds_at_the_saddle": "Ni–C 3.25 Å", "log10_prefactor": 12.9}, {"step": "Ni(cyclo[CCHCHCHCH])(CH2CHCH2)* + H* → Ni(CH2CHCH2)(Cp)*", "times": "3/14", "note": "Its top isn't a converged saddle, but is held where a learned potential's was.", "rev-vdW-DF2": [2.56, -16.2, -11.2, -7.7], "r²SCAN+rVV10": [2.62, 2.71, -17.4, -12.2, -8.6], "optB88-vdW": [2.61, 2.63, -16.6, -11.6, -8.1], "RPBE": [1.93, 2.17, -11.7, -7.5, -4.6], "log10_prefactor": 11.6}, {"step": "C* + H* → CH*", "times": "2", "rev-vdW-DF2": [-0.57, 1.39, -1.4, 1.1, 2.9], "r²SCAN+rVV10": [-0.58, 1.54, -3.0, -0.2, 1.8], "optB88-vdW": [-0.5, 1.44, -1.9, 0.7, 2.5], "RPBE": [-0.61, 1.41, -1.7, 0.9, 2.7], "bonds_at_the_saddle": "C–H 1.79 Å", "log10_prefactor": 13.3}, {"step": "CHCHCH* + CH* → CHCHCHCH*", "times": "2", "rev-vdW-DF2": [1.38, 2.28, -10.8, -6.6, -3.7], "r²SCAN+rVV10": [1.69, 2.56, -13.9, -9.2, -5.8], "optB88-vdW": [1.41, 2.32, -11.3, -7.0, -4.0], "RPBE": [1.26, 2.24, -10.4, -6.3, -3.4], "bonds_at_the_saddle": "C–C 2.07 Å", "log10_prefactor": 13.4}, {"step": "2 H* → H2*", "times": "11/14", "rev-vdW-DF2": [0.8, 2.4, 4.2, 5.6], "r²SCAN+rVV10": [0.92, 1.19, 0.9, 3.0, 4.5], "optB88-vdW": [0.87, 1.13, 1.5, 3.5, 5.0], "RPBE": [0.73, 2.3, 4.2, 5.6], "bonds_at_the_saddle": "H–H 0.92 Å", "log10_prefactor": 13.4}, {"step": "H2* → H2(g)", "times": "11/14", "rev-vdW-DF2": [0.05, 0.05, 11.5, 11.4, 11.3], "r²SCAN+rVV10": [0.05, 0.05, 11.5, 11.4, 11.3], "optB88-vdW": [0.06, 0.06, 11.3, 11.3, 11.2], "RPBE": [-0.01, 0.0, 12.1, 11.9, 11.8], "log10_prefactor": 11.8}, {"step": "Ni* → Ni(s)", "times": "2", "reaction_energy_eV": {"rev-vdW-DF2": 0.06, "r²SCAN+rVV10": -0.2, "optB88-vdW": 0.13, "RPBE": 0.2}}, {"step": "3/4 Ni(s) + Al* → 1/4 Ni3Al4(s)", "times": "8/3", "reaction_energy_eV": {"rev-vdW-DF2": -1.03, "r²SCAN+rVV10": -1.13, "optB88-vdW": -0.97, "RPBE": -0.96}}, {"step": "2 Ni3Al4(s) + Al* → 3 Ni2Al3(s)", "times": "1/3", "reaction_energy_eV": {"rev-vdW-DF2": -0.41, "r²SCAN+rVV10": -0.43, "optB88-vdW": -0.48, "RPBE": -0.31}}]}, {"dose": "Al(CH3)3", "sum": "101/14 Al(CH3)3(g) + 2 CHCHCHCH* → 31/14 Al(s) + 2 Al(CH3)2Cp(g) + 3 Al* + 3/14 cyclo[CCCHCHCH]* + 88/7 CH4(g) + 2 C*", "steps": [{"step": "Al(CH3)3(g) → Al(CH3)3*", "times": "101/14", "rev-vdW-DF2": [-1.17, 0.0, 5.0, 4.9, 4.9], "r²SCAN+rVV10": [-1.32, 0.0, 5.0, 4.9, 4.9], "optB88-vdW": [-1.18, 0.0, 5.0, 4.9, 4.9], "RPBE": [-0.38, 0.0, 3.7, 3.2, 2.9]}, {"step": "Al(CH3)3* → Al(CH3)2* + CH3*", "times": "101/14", "rev-vdW-DF2": [-0.58, 0.0, 12.8, 12.7, 12.7], "r²SCAN+rVV10": [0.02, 12.5, 12.5, 12.5], "optB88-vdW": [-0.58, 0.0, 12.8, 12.8, 12.8], "RPBE": [-0.65, 0.0, 12.9, 12.8, 12.8], "bonds_at_the_saddle": "Al–C 2.43 Å", "log10_prefactor": 12.7}, {"step": "Al(CH3)2* → Al(CH3)* + CH3*", "times": "101/14", "rev-vdW-DF2": [0.01, 12.8, 12.8, 12.8], "r²SCAN+rVV10": [-0.61, 0.06, 12.3, 12.4, 12.5], "optB88-vdW": [-0.7, 0.0, 12.9, 12.9, 12.9], "RPBE": [-0.75, 0.0, 12.8, 12.8, 12.9], "bonds_at_the_saddle": "Al–C 2.41 Å", "log10_prefactor": 12.9}, {"step": "CH3* → CH2* + H*", "times": "71/14", "rev-vdW-DF2": [-0.02, 1.44, -1.7, 0.7, 2.4], "r²SCAN+rVV10": [0.0, 1.56, -2.9, -0.3, 1.5], "optB88-vdW": [-0.07, 1.49, -2.2, 0.3, 2.1], "RPBE": [0.02, 1.5, -2.4, 0.2, 1.9], "bonds_at_the_saddle": "C–H 1.63 Å", "log10_prefactor": 13.4}, {"step": "CH2* → CH* + H*", "times": "71/14", "rev-vdW-DF2": [-0.58, 1.22, 1.4, 3.5, 4.9], "r²SCAN+rVV10": [-0.78, 1.17, 2.0, 4.0, 5.4], "optB88-vdW": [-0.6, 1.27, 1.0, 3.1, 4.6], "RPBE": [-0.43, 1.39, -0.3, 2.1, 3.7], "bonds_at_the_saddle": "C–H 1.60 Å", "log10_prefactor": 14.3}, {"step": "CHCHCHCH* + CH* → CHCHCHCHCH*", "times": "2", "rev-vdW-DF2": [0.6, 1.5, -3.0, -0.2, 1.8], "r²SCAN+rVV10": [0.75, 1.64, -4.5, -1.4, 0.7], "optB88-vdW": [0.66, 1.52, -3.2, -0.4, 1.6], "RPBE": [0.71, 1.46, -2.6, 0.1, 2.1], "bonds_at_the_saddle": "C–C 2.01 Å", "log10_prefactor": 13.0}, {"step": "CHCHCHCHCH* → (Cp)*", "times": "2", "rev-vdW-DF2": [-0.2, 1.42, -1.6, 1.1, 3.0], "r²SCAN+rVV10": [-0.08, 1.53, -2.7, 0.1, 2.2], "optB88-vdW": [-0.13, 1.5, -2.4, 0.4, 2.4], "RPBE": [-0.31, 1.38, -1.1, 1.5, 3.3], "bonds_at_the_saddle": "C–C 2.15 Å", "log10_prefactor": 13.6}, {"step": "CH* → C* + H*", "times": "17/7", "rev-vdW-DF2": [0.57, 1.95, -6.3, -2.9, -0.5], "r²SCAN+rVV10": [0.58, 2.11, -8.0, -4.3, -1.7], "optB88-vdW": [0.5, 1.93, -6.1, -2.7, -0.3], "RPBE": [0.61, 2.03, -7.1, -3.6, -1.0], "bonds_at_the_saddle": "C–H 1.79 Å", "log10_prefactor": 14.3}, {"step": "CH* + C* → CHC*", "times": "3/7", "rev-vdW-DF2": [1.52, 2.9, -17.6, -12.2, -8.4], "r²SCAN+rVV10": [1.87, 3.25, -21.4, -15.3, -11.1], "optB88-vdW": [1.58, 2.99, -18.6, -13.0, -9.1], "RPBE": [1.44, 2.84, -16.9, -11.6, -7.9], "bonds_at_the_saddle": "C–C 1.99 Å", "log10_prefactor": 13.3}, {"step": "CHC* → C2* + H*", "times": "3/14", "rev-vdW-DF2": [0.35, 1.04, 3.2, 5.0, 6.2], "r²SCAN+rVV10": [0.42, 1.04, 3.2, 4.9, 6.2], "optB88-vdW": [0.23, 0.98, 3.9, 5.5, 6.7], "RPBE": [0.44, 1.13, 2.2, 4.2, 5.5], "bonds_at_the_saddle": "C–H 1.71 Å", "log10_prefactor": 14.1}, {"step": "CHC* + H* → C2H2*", "times": "3/14", "rev-vdW-DF2": [-0.66, 0.93, 3.1, 4.8, 6.0], "r²SCAN+rVV10": [-0.63, 0.98, 2.6, 4.4, 5.7], "optB88-vdW": [-0.65, 0.95, 2.9, 4.6, 5.8], "RPBE": [-0.62, 1.01, 2.3, 4.1, 5.4], "bonds_at_the_saddle": "C–H 1.86 Å", "log10_prefactor": 13.0}, {"step": "C2H2* + C2* → CHCHCC*", "times": "3/14", "rev-vdW-DF2": [-0.3, 0.97, 2.5, 4.4, 5.7], "r²SCAN+rVV10": [-0.31, 0.97, 2.5, 4.4, 5.7], "optB88-vdW": [-0.14, 1.7, 3.7, 5.1], "RPBE": [-0.45, 0.83, 4.0, 5.6, 6.7], "bonds_at_the_saddle": "C–C 2.15 Å", "log10_prefactor": 12.9}, {"step": "CHCHCC* + CH* → CHCHCHCC*", "times": "3/14", "rev-vdW-DF2": [0.56, 2.13, -9.8, -5.8, -3.0], "r²SCAN+rVV10": [0.68, 2.23, -10.8, -6.7, -3.8], "optB88-vdW": [0.58, 2.14, -9.9, -5.9, -3.1], "RPBE": [0.55, 2.22, -10.8, -6.6, -3.7], "bonds_at_the_saddle": "C–C 2.07 Å", "log10_prefactor": 12.9}, {"step": "CHCHCHCC* → cyclo[CCCHCHCH]*", "times": "3/14", "rev-vdW-DF2": [-0.57, 1.47, -2.1, 0.6, 2.6], "r²SCAN+rVV10": [-0.56, 1.6, -3.5, -0.5, 1.6], "optB88-vdW": [-0.51, 1.47, -2.1, 0.7, 2.6], "RPBE": [-0.62, 1.47, -2.1, 0.6, 2.5], "bonds_at_the_saddle": "C–C 2.36 Å", "log10_prefactor": 13.6}, {"step": "Al(CH3)* + (Cp)* → Al(CH3)(Cp)*", "times": "2", "rev-vdW-DF2": [0.95, 0.6, 2.7, 4.2], "r²SCAN+rVV10": [0.94, 1.29, -0.9, 1.5, 3.2], "optB88-vdW": [0.99, 0.5, 2.7, 4.2], "RPBE": [1.14, 1.32, -1.2, 1.2, 2.9], "bonds_at_the_saddle": "Al–C 3.07 Å", "log10_prefactor": 12.8}, {"step": "Al(CH3)(Cp)* + CH3* → Al(CH3)2(Cp)*", "times": "2", "rev-vdW-DF2": [0.13, 6.2, 7.5, 8.4], "r²SCAN+rVV10": [0.22, 0.7, 5.6, 7.0, 8.0], "optB88-vdW": [0.11, 0.63, 6.3, 7.6, 8.5], "RPBE": [0.32, 0.51, 7.6, 8.6, 9.4], "bonds_at_the_saddle": "Al–C 2.73 Å", "log10_prefactor": 13.2}, {"step": "Al(CH3)2(Cp)* → Al(CH3)2Cp(g)", "times": "2", "rev-vdW-DF2": [1.86, 1.86, 0.0, 3.6, 6.0], "r²SCAN+rVV10": [1.9, 1.9, -0.4, 3.2, 5.7], "optB88-vdW": [1.92, 1.92, -0.6, 3.0, 5.6], "RPBE": [0.4, 0.4, 13.0, 13.1, 13.1], "log10_prefactor": 20.0}, {"step": "Al(CH3)* + H* → Al* + CH4*", "times": "88/7", "rev-vdW-DF2": [0.25, 1.81, -6.1, -2.7, -0.4], "r²SCAN+rVV10": [0.35, 1.92, -7.2, -3.7, -1.2], "optB88-vdW": [0.31, 1.93, -7.3, -3.8, -1.3], "RPBE": [0.19, 1.82, -6.2, -2.8, -0.4], "bonds_at_the_saddle": "Al–C 2.22 Å, C–H 1.50 Å", "log10_prefactor": 13.2}, {"step": "Al* + CH3* → Al(CH3)*", "times": "103/14", "rev-vdW-DF2": [0.22, 0.93, 2.7, 4.4, 5.6], "r²SCAN+rVV10": [0.18, 0.99, 2.1, 3.9, 5.2], "optB88-vdW": [0.22, 0.98, 2.2, 4.0, 5.2], "RPBE": [0.11, 1.04, 1.6, 3.5, 4.8], "bonds_at_the_saddle": "Al–C 2.46 Å", "log10_prefactor": 12.6}, {"step": "CH4* → CH4(g)", "times": "88/7", "rev-vdW-DF2": [0.13, 0.13, 11.2, 11.2, 11.2], "r²SCAN+rVV10": [0.14, 0.14, 11.1, 11.2, 11.2], "optB88-vdW": [0.16, 0.16, 10.8, 11.0, 11.0], "RPBE": [-0.05, 0.0, 13.0, 12.8, 12.6], "log10_prefactor": 12.4}, {"step": "Al* → Al(s)", "times": "31/14", "reaction_energy_eV": {"rev-vdW-DF2": 0.08, "r²SCAN+rVV10": 0.0, "optB88-vdW": 0.17, "RPBE": 0.1}}]}]}, "competing_reactions": {"fastest_steps_of_each_reactant_and_ligand": {"Ni(CH2CHCH2)(Cp)*": [{"step": "Ni(CH2CHCH2)(Cp)* → Ni(cyclo[CCHCHCHCH])(CH2CHCH2)* + H*", "note": "Its top isn't a converged saddle, but is held where a learned potential's was.", "rev-vdW-DF2": [-2.56, 0.03, 12.1, 12.1, 12.1], "r²SCAN+rVV10": [-2.62, 0.09, 11.5, 11.6, 11.7], "optB88-vdW": [-2.61, 0.02, 12.1, 12.2, 12.2], "RPBE": [-1.93, 0.24, 9.9, 10.3, 10.6], "log10_prefactor": 12.4}, {"step": "Ni(CH2CHCH2)(Cp)* → Ni(Cp)* + CH2CHCH2*", "values": "as above"}, {"step": "Ni(CH2CHCH2)(Cp)* → Ni(CH2CHCH)(Cp)* + H*", "rev-vdW-DF2": [-2.32, 0.53, 8.1, 9.0, 9.6], "r²SCAN+rVV10": [-2.32, 0.6, 7.4, 8.4, 9.1], "optB88-vdW": [-2.44, 0.56, 7.8, 8.7, 9.4], "RPBE": [-1.79, 0.62, 7.2, 8.3, 9.0], "bonds_at_the_saddle": "C–H 1.65 Å", "log10_prefactor": 13.7}, {"step": "Ni(CH2CHCH2)(Cp)* → Ni(CH2CHCH2)Cp(g)", "rev-vdW-DF2": [1.16, 1.16, 5.3, 7.4, 8.8], "r²SCAN+rVV10": [1.26, 1.26, 4.2, 6.4, 8.0], "optB88-vdW": [1.27, 1.27, 4.2, 6.4, 8.0], "RPBE": [0.37, 0.37, 13.0, 13.1, 13.1], "log10_prefactor": 17.6}], "Al(CH3)3*": [{"step": "Al(CH3)3* → Al(CH3)2* + CH3*", "values": "as above"}, {"step": "Al(CH3)3* → Al(CH3)3(g)", "rev-vdW-DF2": [1.17, 1.17, 5.8, 7.8, 9.2], "r²SCAN+rVV10": [1.32, 1.32, 4.2, 6.5, 8.1], "optB88-vdW": [1.18, 1.18, 5.7, 7.8, 9.2], "RPBE": [0.38, 0.38, 13.0, 13.1, 13.1], "log10_prefactor": 18.1}], "CH2CHCH2*": [{"step": "CH2CHCH2* → CH2CHCH* + H*", "values": "as above"}], "(Cp)*": [{"step": "(Cp)* → cyclo[CCHCHCHCH]* + H*", "rev-vdW-DF2": [0.04, 1.57, -2.0, 0.7, 2.6], "r²SCAN+rVV10": [0.0, 1.54, -1.6, 1.0, 2.9], "optB88-vdW": [-0.01, 1.61, -2.4, 0.3, 2.3], "RPBE": [-0.03, 1.7, -3.4, -0.5, 1.6], "bonds_at_the_saddle": "C–H 1.53 Å", "log10_prefactor": 14.5}, {"step": "(Cp)* → CHCHCHCHCH*", "rev-vdW-DF2": [0.2, 1.62, -3.2, -0.3, 1.7], "r²SCAN+rVV10": [0.08, 1.6, -3.1, -0.2, 1.8], "optB88-vdW": [0.13, 1.63, -3.4, -0.4, 1.7], "RPBE": [0.31, 1.69, -4.0, -1.0, 1.2], "bonds_at_the_saddle": "C–C 2.15 Å", "log10_prefactor": 13.9}], "CH3*": [{"step": "CH3* → CH2* + H*", "values": "as above"}, {"step": "CH3* → CH3(g)", "rev-vdW-DF2": [2.63, 2.63, -11.2, -6.5, -3.3], "r²SCAN+rVV10": [2.53, 2.53, -10.2, -5.7, -2.6], "optB88-vdW": [2.64, 2.64, -11.3, -6.7, -3.4], "RPBE": [2.27, 2.27, -7.3, -3.3, -0.6], "log10_prefactor": 16.6}]}, "the_precursor_alone": {"about": "One dose and purge of the precursor on the clean face at 400 °C, in rev-vdW-DF2's simulation.", "gases_given_off_less_taken_up_per_nm2": {"H2(g)": 5.0, "C2H2(g)": 0.44, "CH3CHCH2(g)": 0.12, "AlCp(g)": 0.06}, "left_on_each_nm2": {"cyclo[CCCHCHCH]*": 2.6, "CHCHCH*": 0.87, "Al(CH2CHCH2)*": 0.22, "CHCHCC*": 0.12, "CH2CCH*": 0.11}, "one_of_its_routes": "Ni2Al3(s) + Ni(CH2CHCH2)Cp(g) → 3 NiAl(s) + cyclo[CCCHCHCH]* + CHCHCH* + 2 H2(g)", "steps": [{"step": "Ni(CH2CHCH2)Cp(g) → Ni(CH2CHCH2)(Cp)*", "values": "as above"}, {"step": "Ni(CH2CHCH2)(Cp)* → Ni(cyclo[CCHCHCHCH])(CH2CHCH2)* + H*", "values": "as above"}, {"step": "Ni(cyclo[CCHCHCHCH])(CH2CHCH2)* → Ni(CH2CHCH2)* + cyclo[CCHCHCHCH]*", "rev-vdW-DF2": [-0.26, 0.42, 8.8, 9.5, 10.1], "r²SCAN+rVV10": [-0.23, 0.52, 7.8, 8.7, 9.3], "optB88-vdW": [-0.3, 0.34, 9.7, 10.3, 10.7], "RPBE": [-0.46, 0.34, 9.7, 10.2, 10.6], "bonds_at_the_saddle": "Ni–C 3.25 Å", "log10_prefactor": 13.2}, {"step": "cyclo[CCHCHCHCH]* → cyclo[CCCHCHCH]* + H*", "rev-vdW-DF2": [-0.36, 1.36, 0.0, 2.3, 3.9], "r²SCAN+rVV10": [-0.53, 1.3, 0.6, 2.8], "optB88-vdW": [-0.41, 1.38, -0.2, 2.1, 3.7], "RPBE": [-0.24, 1.52, -1.7, 0.9], "bonds_at_the_saddle": "C–H 1.65 Å", "log10_prefactor": 14.2}, {"step": "Ni(CH2CHCH2)* → Ni* + CH2CHCH2*", "rev-vdW-DF2": [0.06, 0.85, 3.9, 6.5], "r²SCAN+rVV10": [0.36, 1.11, 1.1, 4.6], "optB88-vdW": [-0.05, 0.74, 5.0, 6.4, 7.3], "RPBE": [0.15, 0.87, 6.4], "bonds_at_the_saddle": "Ni–C 3.35 Å", "log10_prefactor": 12.9}, {"step": "CH2CHCH2* → CH2CHCH* + H*", "values": "as above"}, {"step": "CH2CHCH* → CHCHCH* + H*", "values": "as above"}, {"step": "2 H* → H2*", "times": "2", "values": "as above"}, {"step": "H2* → H2(g)", "times": "2", "values": "as above"}, {"step": "Ni* → Ni(s)", "values": "as above"}, {"step": "Ni2Al3(s) → 2 NiAl(s) + Al*", "reaction_energy_eV": {"rev-vdW-DF2": 0.41, "r²SCAN+rVV10": 0.47, "optB88-vdW": 0.44, "RPBE": 0.33}}, {"step": "1/3 Ni(s) + Al* → 1/3 NiAl3(s)", "times": "3", "reaction_energy_eV": {"rev-vdW-DF2": -0.47, "r²SCAN+rVV10": -0.54, "optB88-vdW": -0.41, "RPBE": -0.43}}, {"step": "1/2 NiAl3(s) → 1/2 NiAl(s) + Al*", "times": "2", "reaction_energy_eV": {"rev-vdW-DF2": 0.09, "r²SCAN+rVV10": 0.14, "optB88-vdW": 0.04, "RPBE": 0.05}}]}, "by_thermodynamics": {"Ni(CH2CHCH2)Cp": {"reaction": "Ni2Al3(s) + Ni(CH2CHCH2)Cp(g) → 3 NiAl(s) + 11/2 C(s) + 5/2 CH4(g)", "electronic energy, and free energy at 200, 300 and 400 °C with each gas at 1 bar, in eV": {"rev-vdW-DF2": [-5.21, -6.0, -6.15, -6.29], "r²SCAN+rVV10": [-5.39, -6.18, -6.33, -6.47], "optB88-vdW": [-5.21, -6.0, -6.15, -6.29], "RPBE": [-4.42, -5.21, -5.36, -5.5]}}, "Al(CH3)3": {"reaction": "Al(CH3)3(g) → 1/4 Al4C3(s) + 9/4 CH4(g)", "electronic energy, and free energy at 200, 300 and 400 °C with each gas at 1 bar, in eV": {"rev-vdW-DF2": [-1.58, -1.92, -1.98, -2.05], "r²SCAN+rVV10": [-1.71, -2.04, -2.11, -2.17], "optB88-vdW": [-1.54, -1.87, -1.94, -2.01], "RPBE": [-1.28, -1.62, -1.69, -1.75]}}}, "decomposition_in_the_gas": {"method": "Single points in Gaussian bases in our DFT code, on PBE0-D3(BJ) structures, for the single steps that a search with the learned potential OrbMol-v2 found likeliest. Saddles have transition-state theory's rates, and bonds that break without one a ceiling, from rejoining at every collision. The rates are for 10 Pa of the vapour in 100 Pa of N2, and are forward ones alone, so less is lost where the products rejoin. Surfaces, chains and routes of several steps aren't counted, and can be far faster. Against 5 measured rates of silanes' and aluminium alkyls' eliminations at high pressure, the rates were off by a mean factor of 18.1 in ωB97M-V, 19.8 in PBE0-D3(BJ) and 86.0 in r²SCAN-D4. As free-energy barriers, in ωB97M-V, 8 differences between them of over 0.2 eV (0.68 on average) were 29% off, and 100% had the right sign. So ωB97M-V missed our pass mark (tenfold, with differences under 50% off and 85% right in sign). No transition metal's rate was checked, nor the slowing at low pressure. These rates aren't in the simulation.", "Ni(CH2CHCH2)Cp": {"fastest_at_400_°C": "Ni(CH2CHCH2)Cp → NiHCp + CH2CCH2", "doubts": ["Some of these results are doubtful; see the notes after them."], "log10 of a ceiling on the calculated channels' forward rate per second at 200, 300 and 400 °C": {"ωB97M-V": [-7.3, -2.6, 0.7], "PBE0-D3(BJ)": [-8.6, -3.6, -0.2], "r²SCAN-D4": [-12.4, -6.8, -2.9], "ωB97M(2)": [-23.1, -15.6, -10.4], "CCSD(T)": [-15.0, -8.9, -4.7]}, "notes_on_the_results": {"doubts": ["The fastest channel, Ni(CH2CHCH2)Cp → NiHCp + CH2CCH2, needs a change of spin, so its real rate may be lower by many powers of ten.", "ωB97M-V's energy of Ni(CH2CHCH2)Cp → NiHCp + CH2CCH2 is 70 kJ/mol below CCSD(T)'s 337 (both electronic), so the main value is unsure.", "The energy of Ni(CH2CHCH2)Cp → NiHCp + CH2CCH2 by ωB97M(2) lies 97 kJ/mol outside the other functionals' 267 to 313 (all electronic). Either side may be wrong."]}}, "Al(CH3)3": {"fastest_at_400_°C": "Al(CH3)3 → Al(CH3)2 + CH3", "log10 of a ceiling on the calculated channels' forward rate per second at 200, 300 and 400 °C": {"ωB97M-V": [-21.6, -14.8, -9.9], "PBE0-D3(BJ)": [-18.9, -12.6, -8.1], "r²SCAN-D4": [-17.6, -11.4, -7.1], "ωB97M(2)": [-21.1, -14.3, -9.6], "CCSD(T)": [-20.3, -13.7, -9.0]}}}}, "simulated_growth": {"about": "Simulated every 25 °C. Growth is the metal's atoms a nm² in the last cycle, and counts from 0.15. It's unlimited, as in chemical vapour deposition, if it's over 30 or if a dose of the precursor by itself still deposits over a quarter as much after 200 to 1,900 s of it, on the shared steps, which lack any traps or routes that this cycle's add. That deposit may then still be changing, by tenfold or more. What one reactant deposits otherwise is named at about that share, and etching is a net loss of the metal. Such rates assume an endless supply of gas. Self-limited growth needn't be saturated, since the cycle may clear the residues that stop a reactant by itself. A window is where growth is self-limited, the metal's share of the deposit is within 9 at.% of the film's, the precursor doesn't go on depositing with its residues, and no foreign solid is named. One is named only if it's favoured at the end of every dose (in unlimited growth, of the precursor's), among the elements and the incomplete set of compounds, nearly all binary, that were calculated. The face also has to hold over one atom a nm² of each of its foreign elements, even if only in whole ligands, so a solid may be favoured within a window too. Of several, the one that gains most for each of its atoms is named, though another may be more stable. All four functionals put every checked deposition from a halide, a carbonyl or RuO4 too far uphill, by about half of its enthalpy's mean size, so a lack of growth, or etching, may be false even where they agree.", "doubt": "Any metal from the precursor by itself grows at this compound face's rates, though it would soon cover the face, so such growth may be false. The precursor's carbon has no sink in the model's main runs, so any that stays shuts the face, and limits the growth by assumption. A lack of deposition by the precursor alone, or a window's upper end, is therefore no sign that it's stable. Only bare C atoms and chains become graphite, so any other fragments can jam the face, and delay that by over 100 K.", "rev-vdW-DF2": {"outcomes": {"50 °C": "no growth of Ni2Al3", "75 to 325 °C": "no growth of Ni2Al3, with solid C favoured", "350 °C": "no growth of Ni2Al3, with solid C favoured; the co-reactant by itself, from the clean face, goes on depositing its own metal", "375 to 550 °C": "the cycles deposit an excess of the co-reactant's metal, with solid C favoured; the co-reactant by itself, from the clean face, goes on depositing its own metal", "575 °C": "unlimited growth, off the film's composition, with solid C favoured; the co-reactant by itself, from the clean face, goes on depositing its own metal", "625 to 650 °C": "unlimited growth, off the film's composition, with solid C favoured; the co-reactant by itself, from the clean face, goes on depositing its own metal"}, "°C": [100, 150, 200, 250, 350, 400], "Ni in a cycle": [0, 0, 0, 0, 0, 0.0066, 0], "Al in a cycle": [0, 0, 0, 0, 0.026, 0.35, 3.7], "Ni from the precursor alone, with no sink for its carbon": [0.017, 0, 0, 0, 0, 0, -0.011], "Ni from the precursor alone, if its residues can form solids, and its carbon graphite, with no barrier": [0.017, 0, 0, 0, 0, 0, -0.011], "atoms from Al(CH3)3 alone, in one dose after a long exposure of the clean face": [0, 0, 0, 0, 0.0067, 0.37], "still_changing_in_the_last_cycle": "300 to 325 °C", "at_350_°C_where_the_cycles_give_no_growth": {"most_limiting_step": "The face is still slowly filling with C, of which the doses remove less than they bring."}}, "r²SCAN+rVV10": {"outcomes": {"50 to 75 °C": "no growth of Ni2Al3", "100 to 250 °C": "no growth of Ni2Al3, with solid C favoured", "275 to 300 °C": "no growth of Ni2Al3, with solid C favoured; the co-reactant by itself, from the clean face, goes on depositing its own metal", "325 to 550 °C": "the cycles deposit an excess of the co-reactant's metal, with solid C favoured; the co-reactant by itself, from the clean face, goes on depositing its own metal", "625 to 650 °C": "unlimited growth, off the film's composition, with solid C favoured; the co-reactant by itself, from the clean face, goes on depositing its own metal"}, "°C": [100, 150, 200, 250, 350, 400], "Ni in a cycle": [0, 0, 0, 0, 0, 0, 0], "Al in a cycle": [0, 0, 0, 0.043, 0.78, 8.7, 68], "Ni from the precursor alone, with no sink for its carbon": [0, 0, 0, 0, 0, 0], "Ni from the precursor alone, if its residues can form solids, and its carbon graphite, with no barrier": [0, 0, 0, 0, 0, 0], "atoms from Al(CH3)3 alone, in one dose after a long exposure of the clean face": [0, 0, 0, 0.041, 0.77, 8.7, 67], "still_changing_in_the_last_cycle": "225 and 475 °C", "at_300_°C_where_the_cycles_give_no_growth": {"most_limiting_step": "None was found within a few cycles, but making CHCHCHCHCH* → (Cp)* ten times faster both ways helps later. Over the last 20 of 200 more cycles the mean growth is 0.00026 with that haste, and 0.00015 without. No other step was followed so long."}}, "optB88-vdW": {"outcomes": {"50 °C": "no growth of Ni2Al3", "75 to 200 °C": "no growth of Ni2Al3, with solid C favoured", "225 °C": "no growth of Ni2Al3, with solid C favoured; a dose converts or removes nearly all of the main solid within reach, so the amounts may depend on that assumed depth", "250 to 325 °C": "no growth of Ni2Al3, with solid C favoured", "350 to 375 °C": "no growth of Ni2Al3, with solid C favoured; the co-reactant by itself, from the clean face, goes on depositing its own metal", "400 to 525 °C": "the cycles deposit an excess of the co-reactant's metal, with solid C favoured; the co-reactant by itself, from the clean face, goes on depositing its own metal", "550 °C": "the cycles deposit an excess of the co-reactant's metal, off the film's composition, with solid C favoured; the co-reactant by itself, from the clean face, goes on depositing its own metal", "625 to 650 °C": "unlimited growth, off the film's composition, with solid C favoured; the co-reactant by itself, from the clean face, goes on depositing its own metal"}, "°C": [100, 150, 200, 250, 350, 400], "Ni in a cycle": [0, 0, 0, 0, 0, 0.0057, 0], "Al in a cycle": [0, 0, 0.0057, 0, 0.0078, 0.29, 2.8], "Ni from the precursor alone, with no sink for its carbon": [0, 0.013, 0, 0, 0, 0, 0], "Ni from the precursor alone, if its residues can form solids, and its carbon graphite, with no barrier": [0, 0.013, 0, 0, 0, 0, 0], "atoms from Al(CH3)3 alone, in one dose after a long exposure of the clean face": [0, 0, 0, 0, 0.29, 2.8], "still_changing_in_the_last_cycle": "275 and 325 °C", "at_375_°C_where_the_cycles_give_no_growth": {"most_limiting_step": "The face is still slowly filling with C, of which the doses remove less than they bring."}}, "RPBE": {"outcomes": {"50 to 125 °C": "no growth of Ni2Al3", "150 to 275 °C": "no growth of Ni2Al3, with solid C favoured", "300 °C": "no growth of Ni2Al3, with solid C favoured; the co-reactant by itself, from the clean face, goes on depositing its own metal", "325 to 650 °C": "the cycles deposit an excess of the co-reactant's metal, with solid C favoured; the co-reactant by itself, from the clean face, goes on depositing its own metal"}, "°C": [100, 150, 200, 250, 350, 400], "Ni in a cycle": [0, 0, 0, 0, 0, 0, 0.0058], "Al in a cycle": [0, 0, 0.0052, 0.013, 0.36, 3.2], "Ni from the precursor alone, with no sink for its carbon": [0, 0, 0, 0.0058, 0, 0.0056, -0.0099], "Ni from the precursor alone, if its residues can form solids, and its carbon graphite, with no barrier": [0, 0, 0, 0.0058, 0, 0.012, 0], "atoms from Al(CH3)3 alone, in one dose after a long exposure of the clean face": [0, 0, 0, 0.018, 0.32, 3.3], "still_changing_in_the_last_cycle": "275 and 400 to 450 °C", "at_300_°C_where_the_cycles_give_no_growth": {"most_limiting_step": "The face is still slowly filling with C, of which the doses remove less than they bring."}}, "rev-vdW-DF2, if every adsorbate crowds every other": {"50 to 75 °C": "no growth of Ni2Al3", "100 to 350 °C": "no growth of Ni2Al3, with solid C favoured", "375 to 500 °C": "no growth of Ni2Al3, with solid C favoured; the co-reactant by itself, from the clean face, goes on depositing its own metal", "525 to 650 °C": "unlimited growth, off the film's composition, with solid C favoured; the co-reactant by itself, from the clean face, goes on depositing its own metal"}}, "one_simulated_cycle": {"about": "Cycle 100 of rev-vdW-DF2's simulation at 400 °C, on each nm². Only the largest amounts are given.", "doses": [{"dose": "Ni(CH2CHCH2)Cp", "gases_given_off_less_taken_up": {"Al(CH3)3(g)": 0.22, "CH3(g)": 0.12}, "left_after_its_purge": {"Al*": 12, "Al(CH3)*": 4.3, "cyclo[CCCHCHCH]*": 3.3, "C*": 3.0}, "change_in_solids": {"Al(s)": 0.56}}, {"dose": "Al(CH3)3", "gases_given_off_less_taken_up": {"CH3(g)": 11, "Al(CH3)3(g)": -3.9, "H2(g)": 0.014}, "left_after_its_purge": {"Al*": 12, "Al(CH3)*": 5.1, "cyclo[CCCHCHCH]*": 3.3, "C*": 3.0}, "change_in_solids": {"Al(s)": 3.1}}], "atoms_still_piling_up_in_each_cycle": {"C": 0.0099, "H": 0.0064}}, "simulated_window_up_to_400_°C": {"rev-vdW-DF2": "none", "r²SCAN+rVV10": "none", "optB88-vdW": "none", "RPBE": "none", "agreement": "No functional has one.", "rev-vdW-DF2, if every adsorbate crowds every other": "none"}}